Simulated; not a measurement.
{"formula": "MnAg5Au6", "space_group": "Immm", "property": "relaxed structure and formation energy", "method": {"name": "r²SCAN", "program": "dft", "known_error": "On magnetic metals in our tests, it missed measured formation enthalpies by 0.08 eV per atom and volumes by 2% on average. Its competing phases and elements may have used any of our builds. Put on one zero, their energies agreed within 0.13 meV per atom in nine of ten, but about one magnetic run in fifty ended in another state."}, "notes": ["A learned potential took the relaxation's first steps, and DFT finished it. No distortion of lower symmetry was looked for, except any that an order of spins or orbitals brings, so the crystal may be unstable against one.", "The values with spin–orbit coupling rest on a further run, with no atom moved and the spins started along c. All the others leave it out.", "The hull is built from a list of measured and predicted phases of these elements, in the same method. Most of those were relaxed by a learned potential and then loosely by DFT, which in a few left the potential's cell as it was.", "In our tests the cohesive energies of 22 transition metals missed by 0.4 eV per atom on average, and a compound carries its elements' errors in proportion.", "The states at the Fermi level are averaged over about 0.1 eV.", "A label such as Ag1 counts that element's sites, in the structure's order.", "The formation energy is relative to antiferromagnetic δ-Mn (lower in r²SCAN than its usual form), fcc Ag and fcc Au.", "Our list of phases has no other structure of this formula, so none was compared.", "A non-collinear magnetic order, of which none was calculated, may be lower.", "r²SCAN can give a metal moments that are too large, or that the real one lacks, and can choose the wrong order."], "structure": {"cell": {"a": 4.123, "b": 8.151, "c": 12.309}, "sites": [["Mn", "2a", 0, 0, 0], ["Ag", "2d", 0.5, 0, 0.5], ["Ag", "4i", 0, 0, 0.3369], ["Ag", "4j", 0.5, 0, 0.1708], ["Au", "4h", 0, 0.2615, 0.5], ["Au", "8l", 0, 0.2446, 0.1646]], "relaxed_in": "r²SCAN", "before_relaxation": {"source": "a calculated one from the Alexandria database", "space_group": "Immm", "cell": {"a": 4.161, "b": 8.225, "c": 12.415}, "sites": [["Mn", "2a", 0, 0, 0], ["Ag", "2d", 0.5, 0, 0.5], ["Ag", "4i", 0, 0, 0.337], ["Ag", "4j", 0.5, 0, 0.1702], ["Au", "4h", 0, 0.2625, 0.5], ["Au", "8l", 0, 0.2438, 0.1644]]}}, "values": {"formation_energy_eV_per_atom": -0.115, "energy_above_hull_meV_per_atom": 16, "cohesive_energy_eV_per_atom": 3.29, "band_gap_eV": 0.0, "states_at_fermi_level_per_eV_per_atom": 0.3, "unenhanced_sommerfeld_coefficient_mJ_per_K2_per_mol_of_atoms": 0.7, "density_g_per_cm3": 14.26, "volume_Å3_per_atom": 17.23, "magnetic_order": "antiferromagnetic", "kind_of_order_is_decided_in_this_method": true, "net_moment_μB_per_formula_unit": 0.0, "formation_energy_with_spin_orbit_eV_per_atom": -0.116, "band_gap_with_spin_orbit_eV": 0.0, "states_at_fermi_level_with_spin_orbit_per_eV_per_atom": 0.3, "dimensions_of_bonding": 3, "is_polar": false, "nearest_neighbours_Å": {"Mn–Au": 2.83, "Ag–Au": 2.86, "Ag–Ag": 2.88}, "neighbours": {"Mn": "8 Au (4 at 2.83 and 4 at 2.84 Å) and 4 Ag at 2.94 Å [cuboctahedron]", "Ag1": "4 Ag at 2.88 Å and 8 Au (4 at 2.90 and 4 at 2.97 Å) [cuboctahedron]", "Ag2": "4 Ag (2 at 2.88 and 2 at 2.90 Å) and 8 Au (2 at 2.91 and 6 at 2.93 Å) [cuboctahedron]", "Ag3": "8 Au (2 at 2.86, 4 at 2.87 and 2 at 2.90 Å), 2 Ag at 2.90 Å and 2 Mn at 2.94 Å [cuboctahedron]", "Au1": "2 Mn at 2.83 Å, 6 Ag (2 at 2.86, 2 at 2.93 and 2 at 2.97 Å) and 4 Au at 2.89 Å [cuboctahedron]", "Au2": "1 Mn at 2.84 Å, 7 Ag at 2.87 to 2.93 Å and 4 Au (2 at 2.89 and 2 at 2.95 Å) [cuboctahedron]"}, "lowest_mixture_of_other_formulas": [{"formula": "Ag4Au3", "space_group": "Immm", "share_of_atoms": 0.583, "formation_energy_eV_per_atom": -0.074, "structure_is_from": "Alexandria"}, {"formula": "MnAu2", "space_group": "I4/mmm", "share_of_atoms": 0.25, "formation_energy_eV_per_atom": -0.299, "structure_is_from": "the Materials Project"}, {"formula": "AgAu", "space_group": "P4/mmm", "share_of_atoms": 0.167, "formation_energy_eV_per_atom": -0.079, "structure_is_by_analogy": true}], "energy_above_that_mixture_meV_per_atom": 16}, "run_times": {"relaxation_and_ground_state": ["The learned potential PET-OMat, first guess at the structure, which DFT may not use (12 atoms): 10 s on 4 vCPUs (Intel Xeon).", "r²SCAN single point (12 atoms, 48 k-points, spin-polarised): 21 s on 4 vCPUs (Intel Xeon).", "r²SCAN single point, 10 runs (spin-polarised): from 12 s (12 atoms, 288 k-points, light settings) to 3.0 min (48 atoms, 100 k-points, light settings) on 16 vCPUs (AMD EPYC), summing to 7.4 min.", "r²SCAN relaxation, 2 runs (spin-polarised): 18 s (12 atoms, 189 k-points, 5 steps) and 4.3 min (24 atoms, 288 k-points, 4 steps) on 16 vCPUs.", "r²SCAN single point with band energies (24 atoms, 288 k-points, bands at 168 k-points, spin-polarised): 7.7 min on 16 vCPUs (Intel Xeon).", "r²SCAN single point with density of states (24 atoms, 54 k-points, 432-point k-mesh for the density of states, spin-polarised): 82 s on 16 vCPUs (Intel Xeon).", "r²SCAN+SOC single point with density of states (24 atoms, 54 k-points, 432-point k-mesh for the density of states): 3.5 min on 16 vCPUs (AMD EPYC).", "Together these used 6.6 vCPU-hours."]}}